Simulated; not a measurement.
{"series": "Exchange of hydroxide, oxide or water for L, with a charge of 0, to give Ta(V) with 3 × L, at a net charge of −1", "what_changes": "the ligand L", "about": "These values are gathered from the members' own records, and the series may have further members that aren't given here. A pair of members is compared in the methods that have both. The methods disagree on it if two put it in opposite orders, each by more than any stated margin, and it's otherwise too close to tell if one is within that margin. Signs are counted likewise. A percentage is null where the mean size is within the margin. Agreement between methods doesn't show that they're right.", "quantities": [{"quantity": "log₁₀ K of exchange, with 12 outer waters", "methods_and_checks": ["Single points in def2-TZVPD and SMD water, with any CCSD(T) in a local approximation (DLPNO) and near its basis limit, on B3LYP-D4's structures and vibrations of the lowest forms that a learned potential proposed, at 25 °C. Any CCSD(T) has ωB97M-V's outer waters. All methods share their arrangements, which scatter by about 6 kJ/mol a solute, so small differences between members may be chance. We found too few measured constants of this sort to check it. As a rough guide, this is the check of our binding constants. Against 553 binding constants that were measured, or follow from measured constants, ωB97M-V's values with 12 outer waters were 2.5 powers of ten off on average (50% of their mean size), with a mean error of +1.8.", {"for": ["fluoride, as HF", "peroxide, as H₂O₂"], "about": "The local approximation can err more for a metal's oxo ions than for other species. On seven such reactions it was within 0.04 eV of canonical CCSD(T) for four, and off by 1.0, 2.2 and 2.3 powers of ten for the rest, the last being for HMnO₄'s pKa with no outer waters, which it puts at −2.0 against the canonical −4.3 (about 50% off)."}], "members": [{"member": "fluoride, as HF", "note": "[TaOF₂(OH)₂(H₂O)]⁻ + HF ⇌ [TaOF₃(OH)(H₂O)]⁻ + H₂O.", "ωB97M-V": 6.5, "PBE0-D3(BJ)": 4.8, "r²SCAN-D4": 5.0, "CCSD(T)": 6.4}, {"member": "oxalate, as C₂H₂O₄", "note": "[Ta(C₂O₄)₂(OH)₂(H₂O)]⁻ + C₂H₂O₄ ⇌ [Ta(C₂O₄)₃(H₂O)₂]⁻ + H₂O. Its record lists a doubt.", "ωB97M-V": 3.6, "PBE0-D3(BJ)": 1.9, "r²SCAN-D4": 2.2}, {"member": "peroxide, as H₂O₂", "note": "[Ta(O₂)₂(OH)₂(H₂O)]⁻ + H₂O₂ ⇌ [Ta(O₂)₃(H₂O)₂]⁻ + H₂O.", "ωB97M-V": 3.2, "PBE0-D3(BJ)": 4.1, "r²SCAN-D4": 4.4, "CCSD(T)": 5.6}], "agreement": {"margin": 0.5, "all methods": {"on_each_member's_sign": {"agree": 3, "disagree": 0}, "on_each_pair's_order": {"agree": 2, "disagree": 0, "too_close_to_tell": 1}}, "PBE0-D3(BJ) against ωB97M-V": {"on_each_member's_sign": {"agree": 3, "disagree": 0}, "on_each_pair's_order": {"agree": 2, "disagree": 0, "too_close_to_tell": 1}, "mean_difference": -0.833, "mean_absolute_difference_as_percent_of_the_mean_size": 32.3, "mean_absolute_difference_in_changes_between_members_as_percent_of_their_mean_size": 78.8}, "r²SCAN-D4 against ωB97M-V": {"on_each_member's_sign": {"agree": 3, "disagree": 0}, "on_each_pair's_order": {"agree": 2, "disagree": 0, "too_close_to_tell": 1}, "mean_difference": -0.567, "mean_absolute_difference_as_percent_of_the_mean_size": 30.8, "mean_absolute_difference_in_changes_between_members_as_percent_of_their_mean_size": 81.8}, "CCSD(T) against ωB97M-V": {"on_each_member's_sign": {"agree": 2, "disagree": 0}, "on_each_pair's_order": {"agree": 1, "disagree": 0}, "mean_difference": 1.15, "mean_absolute_difference_as_percent_of_the_mean_size": 25.8, "mean_absolute_difference_in_changes_between_members_as_percent_of_their_mean_size": 75.8}}}, {"quantity": "log₁₀ K of exchange, with no outer waters", "methods_and_checks": ["Single points in def2-TZVPD and SMD water, with any CCSD(T) in a local approximation (DLPNO) and near its basis limit, on B3LYP-D4's structures and vibrations of the lowest forms that a learned potential proposed, at 25 °C. Each species' form was chosen by ωB97M-V, allowing for outer waters, and so needn't be its lowest without them, or in another method. We found too few measured constants of this sort to check it. As a rough guide, this is the check of our binding constants. Against 553 binding constants that were measured, or follow from measured constants, ωB97M-V's values with no outer waters were 9.3 powers of ten off on average (185% of their mean size), with a mean error of +9.3.", {"for": ["fluoride, as HF", "peroxide, as H₂O₂"], "about": "The local approximation can err more for a metal's oxo ions than for other species. On seven such reactions it was within 0.04 eV of canonical CCSD(T) for four, and off by 1.0, 2.2 and 2.3 powers of ten for the rest, the last being for HMnO₄'s pKa with no outer waters, which it puts at −2.0 against the canonical −4.3 (about 50% off)."}]}, {"quantity": "the product's shortest bond from the centre to that ligand, in Å", "methods_and_checks": ["B3LYP-D4 in C-PCM water, with no outer waters. Each species' form was chosen by ωB97M-V, allowing for outer waters, and so needn't be its lowest without them, or in another method."], "members": [{"member": "fluoride, as HF", "note": "In [TaOF₃(OH)(H₂O)]⁻.", "B3LYP-D4": 1.967}, {"member": "oxalate, as C₂H₂O₄", "note": "In [Ta(C₂O₄)₃(H₂O)₂]⁻.", "B3LYP-D4": 2.044}, {"member": "peroxide, as H₂O₂", "note": "In [Ta(O₂)₃(H₂O)₂]⁻.", "B3LYP-D4": 1.993}]}]}